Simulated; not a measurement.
{"material": "Cmcm ScGe(001) on Pm-3n V₃Sb(100)", "family": "joints between two conductors", "design": {"substrate": "V3Sb", "film": "ScGe", "fit": 1}, "method": "One abrupt interface between two stoichiometric slabs in vacuum, at 0 K, with the film strained to the substrate. Each crystal was relaxed beforehand in r²SCAN+rVV10 in VASP. The learned potential PET-MAD ranked its faces and endings, and with D3 chose the arrangement, and but for a ferromagnet set the film's thinning and inner displacements and each slab's far face, which DFT holds as they are. r²SCAN+rVV10 in our DFT code (PAW, 480 eV, dipole correction) relaxed up to 6 Å on each side of the interface, and the same atoms of each slab alone, for up to three pairs of endings. The values are those of the pair with the highest work of separation less what its two cuts cost in the potential.", "check_against_measurements": {"summary": "The works were compared with published values for 30 pairs. The 6 pairs of solid elements, whose values rest on estimated surface energies, were 0.27 J/m² off (root mean square), but the 24 of a metal on a carbide, nitride or boride, mostly measured as liquid drops and then raised by 28% (the median by which the solid metals' calculated surface energies exceed their liquids' measured surface tensions), were 1.3 J/m² too high on average, and their differences hardly beat predicting none (1.15 against 1.26 J/m²). The work functions of 41 faces, nearly all of elements, were 0.31 eV off, and 0.11 eV too low on average. Works between other compounds, and the distance, are unchecked. About a fifth of the library was added after this comparison: most of its magnets, ordered alloys and semimetals, every crystal of over 24 atoms, and those with Pr, Nd or a noble gas.", "properties": {"work of separation": {"bar": "missed, with an error in a change of 1.18 J/m², against a bar of 0.45 and 1.44 for predicting no change", "least_change_taken_as_resolved": "1.45 J/m²"}, "contact potential": {"bar": "missed, with an error in a change of 0.41 eV, against a bar of 0.30 and 0.82 for predicting no change", "least_change_taken_as_resolved": "0.45 eV"}}}, "known_limit": "Where a line on other endings gives only their values, their warnings weren't printed. Such an ending may have a field, charge in its bands, next to no gap or rearranged atoms, as about half of those in a test of junctions did.", "warnings": ["Nothing tests whether the two crystals would react, or whether this interface could be grown. Other faces, endings or oxygen contents can give very different values."], "caution": "Some of these results are doubtful; see the notes after them.", "substrate": {"formula": "V3Sb", "space_group": "Pm-3n", "lattice_lengths_A": [4.899, 4.899, 4.899], "face": "(100)", "cells_in_the_ending": 1, "outer_planes_before_relaxing": "V, V₂Sb at 1.2 Å, V at 2.4 Å", "bare_work_function_eV": 3.61}, "film": {"formula": "ScGe", "space_group": "Cmcm", "lattice_lengths_A": [4.009, 10.064, 3.758], "face": "(001)", "cells_in_the_ending": 1, "outer_planes_before_relaxing": "ScGe, ScGe at 1.9 Å", "bare_work_function_eV": 3.64}, "fit": "5 cells of ScGe(001) on 4 of V₃Sb(100), with [010] along [010], in 96.0 Å² and 150 atoms; the film is strained by −2.2% and −2.7% in the plane and +1.8% along its normal", "values": {"work_of_separation_J_per_m2": 3.2, "shortest_distance_across_A": 2.4, "contact_potential_eV": 0.03}, "standard_errors": {}, "definitions": {"work_of_separation_J_per_m2": "The energy to part the interface into two relaxed slabs, with the film still strained.", "shortest_distance_across_A": "The shortest distance between an atom of the substrate and one of the film.", "contact_potential_eV": "The film's work function less the substrate's, on the bare faces that join."}, "search": ["the learned potential PET-MAD, with D3's dispersion, relaxed 32 placings of 2 pairs of endings, and has a work of separation of 3.54 J/m² for this one", "V₃Sb ends, before relaxing and in one cell of its face, in V, V₂Sb at 1.2 Å, V at 2.4 Å", "ScGe ends, before relaxing and in one cell of its face, in ScGe, ScGe at 1.9 Å"], "other_endings": ["in the same DFT with V₃Sb ending in V₂Sb, V at 1.2 Å, V₂Sb at 2.4 Å, which ranks 0.81 J/m² behind: contact potential −0.46 eV and work of separation 2.42 J/m²"], "bonding": "shortest distance across 2.40 Å (Ge–V, the film's atom first); contacts within 1.17 times their covalent radii and 0.7 Å of both atoms' shortest: Ge–V 16.7 per nm² at 2.40–2.92 Å, Sc–Sb 5.2 per nm² at 2.85–3.20 Å, Sc–V 11.5 per nm² at 2.92–3.29 Å", "structure": {"cell_A": [[-9.797, 0.0, 0.0], [-4.899, -9.797, 0.0], [0.0, 0.0, 38.4]], "symbols": "V V Sb V V V Sb V V V Sb V V V Sb V V V Sb V V V Sb V V V Sb V V V Sb V V V Sb V V V Sb V V V Sb V V V Sb V V V Sb V V V Sb V V V Sb V V V Sb V V V Sb V V V Sb V V V Sb V V V Sb V Sc Ge Sc Ge Sc Ge Sc Ge Sc Ge Sc Ge Sc Ge Sc Ge Sc Ge Sc Ge Sc Ge Sc Ge Sc Ge Sc Ge Sc Ge Sc Ge Sc Ge Sc Ge Sc Ge Sc Ge Sc Ge Sc Ge Sc Ge Sc Ge Sc Ge Sc Ge Sc Ge Sc Ge Sc Ge Sc Ge Sc Ge Sc Ge Sc Ge Sc Ge Sc Ge", "substrate_atoms": 80, "positions_from_the_learned_potential_A": [[-8.62, -4.91, 7.49], [-6.09, -4.91, 7.5], [-7.35, -2.46, 7.1], [-9.8, -2.45, 8.45], [-7.35, -3.66, 9.69], [-7.35, -1.24, 9.68], [-9.8, -4.9, 9.83], [-9.8, -2.45, 10.95], [-8.57, -4.9, 12.19], [-6.12, -4.9, 12.19], [-7.35, -2.45, 12.19], [-9.8, -2.45, 13.39], [-7.35, -3.66, 14.68], [-7.35, -1.25, 14.68], [-9.8, -4.9, 14.6], [-9.75, -2.47, 15.85], [-8.62, -4.92, 17.02], [-6.04, -4.9, 16.99], [-7.31, -2.5, 17.27], [-9.78, -2.64, 18.21], [-3.72, -4.91, 7.49], [-10.99, -4.91, 7.5], [-2.46, -2.46, 7.1], [-4.9, -2.45, 8.45], [-2.45, -3.66, 9.69], [-2.45, -1.24, 9.68], [-4.9, -4.9, 9.83], [-4.9, -2.45, 10.95], [-3.67, -4.9, 12.19], [-11.02, -4.9, 12.19], [-2.45, -2.45, 12.19], [-4.9, -2.43, 13.41], [-2.45, -3.68, 14.59], [-2.47, -1.22, 14.59], [-4.9, -4.89, 14.57], [-4.95, -2.45, 15.89], [-3.62, -4.93, 16.91], [-10.98, -4.88, 17.06], [-2.46, -2.44, 16.99], [-4.87, -1.84, 18.35], [-3.72, -0.01, 7.49], [-1.19, -0.01, 7.5], [-7.35, -7.36, 7.1], [-9.8, -7.35, 8.45], [-7.35, -8.56, 9.69], [-7.35, -6.14, 9.68], [-4.9, -0.0, 9.83], [-9.8, -7.35, 10.95], [-3.67, 0.0, 12.19], [-1.22, 0.0, 12.19], [-7.35, -7.35, 12.19], [-9.79, -7.35, 13.39], [-7.36, -8.56, 14.64], [-7.35, -6.13, 14.63], [-9.81, -9.79, 14.61], [-9.76, -7.33, 15.85], [-8.63, -9.76, 17.05], [-1.18, -0.05, 17.09], [-7.28, -7.34, 17.13], [-9.71, -7.01, 18.23], [-8.62, -0.01, 7.49], [-6.09, -0.01, 7.5], [-12.25, -7.36, 7.1], [-4.9, -7.35, 8.45], [-12.25, -8.56, 9.69], [-12.25, -6.14, 9.68], [-0.0, -0.0, 9.83], [-4.9, -7.35, 10.95], [-8.57, 0.0, 12.19], [-6.12, 0.0, 12.19], [-12.25, -7.35, 12.19], [-4.9, -7.36, 13.41], [-12.26, -8.59, 14.6], [-12.25, -6.12, 14.62], [-0.02, -0.01, 14.6], [-4.88, -7.34, 15.85], [-8.62, -0.1, 16.98], [-10.97, -9.8, 17.08], [-12.22, -7.37, 17.05], [-4.77, -8.11, 18.24], [-2.66, -2.69, 31.15], [-5.56, -2.69, 31.3], [-4.89, -4.65, 29.31], [-11.98, -4.65, 29.29], [-2.64, -2.69, 27.36], [-5.32, -2.69, 27.37], [-4.83, -4.64, 25.47], [-11.95, -4.66, 25.47], [-2.58, -2.69, 23.56], [-5.28, -2.66, 23.61], [-4.76, -4.6, 21.83], [-11.85, -4.65, 21.71], [-2.44, -2.75, 19.82], [-4.59, -4.34, 19.1], [-7.56, -0.73, 31.15], [-0.66, -0.73, 31.3], [-9.79, -2.69, 29.31], [-7.08, -2.69, 29.29], [-7.54, -0.73, 27.36], [-0.42, -0.73, 27.37], [-9.73, -2.68, 25.47], [-7.05, -2.7, 25.47], [-7.5, -0.73, 23.55], [-10.17, -0.76, 23.54], [-9.65, -2.7, 21.51], [-6.92, -2.66, 21.64], [-7.46, -0.75, 19.76], [-0.3, -0.54, 19.49], [-7.56, -8.57, 31.15], [-10.46, -8.57, 31.3], [-4.89, -0.73, 29.31], [-2.18, -0.73, 29.29], [-7.54, -8.57, 27.36], [-10.22, -8.56, 27.37], [-4.83, -0.73, 25.47], [-2.15, -0.74, 25.47], [-7.51, -8.59, 23.56], [-10.19, -8.56, 23.53], [-4.77, -0.77, 21.71], [-2.07, -0.74, 21.67], [-7.39, -8.6, 19.78], [-9.97, -9.2, 19.37], [-12.46, -6.61, 31.15], [-5.56, -6.61, 31.3], [-4.89, -8.57, 29.31], [-11.98, -8.57, 29.29], [-12.44, -6.61, 27.36], [-5.32, -6.61, 27.37], [-4.83, -8.56, 25.47], [-11.95, -8.57, 25.47], [-12.39, -6.62, 23.56], [-5.3, -6.62, 23.6], [-4.76, -8.58, 21.68], [-11.89, -8.56, 21.62], [-12.39, -6.46, 19.78], [-5.35, -6.53, 19.99], [-7.56, -4.65, 31.15], [-10.46, -4.65, 31.3], [-9.79, -6.61, 29.31], [-7.08, -6.61, 29.29], [-7.54, -4.65, 27.36], [-10.22, -4.65, 27.37], [-9.73, -6.6, 25.47], [-7.05, -6.62, 25.47], [-7.5, -4.61, 23.57], [-10.15, -4.67, 23.52], [-9.73, -6.71, 21.47], [-7.08, -6.57, 21.72], [-7.36, -4.48, 19.71], [-10.05, -4.79, 19.45]], "relaxed_positions_A": [[-8.62, -4.91, 7.49], [-6.09, -4.91, 7.5], [-7.35, -2.46, 7.1], [-9.8, -2.45, 8.45], [-7.35, -3.66, 9.69], [-7.35, -1.24, 9.68], [-9.8, -4.9, 9.83], [-9.8, -2.45, 10.95], [-8.57, -4.9, 12.19], [-6.12, -4.9, 12.19], [-7.35, -2.45, 12.19], [-9.8, -2.48, 13.39], [-7.34, -3.65, 14.68], [-7.34, -1.26, 14.68], [-9.8, -4.9, 14.63], [-9.75, -2.46, 15.89], [-8.6, -4.92, 17.07], [-6.02, -4.9, 17.04], [-7.31, -2.49, 17.27], [-9.78, -2.63, 18.24], [-3.72, -4.91, 7.49], [-10.99, -4.91, 7.5], [-2.46, -2.46, 7.1], [-4.9, -2.45, 8.45], [-2.45, -3.66, 9.69], [-2.45, -1.24, 9.68], [-4.9, -4.9, 9.83], [-4.9, -2.45, 10.95], [-3.67, -4.9, 12.19], [-11.02, -4.9, 12.19], [-2.45, -2.45, 12.19], [-4.9, -2.43, 13.43], [-2.44, -3.67, 14.62], [-2.48, -1.23, 14.61], [-4.9, -4.9, 14.59], [-4.94, -2.43, 15.9], [-3.65, -4.94, 16.97], [-10.99, -4.9, 17.09], [-2.47, -2.44, 17.03], [-4.88, -1.86, 18.38], [-3.72, -0.01, 7.49], [-1.19, -0.01, 7.5], [-7.35, -7.36, 7.1], [-9.8, -7.35, 8.45], [-7.35, -8.56, 9.69], [-7.35, -6.14, 9.68], [-4.9, -0.0, 9.83], [-9.8, -7.35, 10.95], [-3.67, 0.0, 12.19], [-1.22, 0.0, 12.19], [-7.35, -7.35, 12.19], [-9.79, -7.33, 13.41], [-7.33, -8.55, 14.63], [-7.36, -6.14, 14.64], [-9.8, -9.79, 14.61], [-9.76, -7.35, 15.89], [-8.64, -9.76, 17.08], [-1.19, -0.03, 17.08], [-7.28, -7.33, 17.13], [-9.7, -6.99, 18.28], [-8.62, -0.01, 7.49], [-6.09, -0.01, 7.5], [-12.25, -7.36, 7.1], [-4.9, -7.35, 8.45], [-12.25, -8.56, 9.69], [-12.25, -6.14, 9.68], [-0.0, -0.0, 9.83], [-4.9, -7.35, 10.95], [-8.57, 0.0, 12.19], [-6.12, 0.0, 12.19], [-12.25, -7.35, 12.19], [-4.9, -7.38, 13.42], [-12.25, -8.57, 14.62], [-12.25, -6.15, 14.64], [-0.01, -0.02, 14.61], [-4.87, -7.35, 15.87], [-8.63, -0.08, 17.02], [-10.97, -9.81, 17.06], [-12.22, -7.39, 17.1], [-4.81, -8.08, 18.29], [-2.68, -2.68, 31.23], [-5.58, -2.68, 31.38], [-4.91, -4.63, 29.39], [-12.0, -4.64, 29.37], [-2.66, -2.68, 27.44], [-5.34, -2.67, 27.44], [-4.85, -4.63, 25.55], [-11.97, -4.64, 25.55], [-2.57, -2.67, 23.61], [-5.27, -2.64, 23.68], [-4.76, -4.57, 21.89], [-11.84, -4.63, 21.77], [-2.42, -2.75, 19.86], [-4.59, -4.29, 19.16], [-7.58, -0.72, 31.23], [-0.68, -0.72, 31.38], [-9.81, -2.68, 29.39], [-7.1, -2.68, 29.37], [-7.56, -0.72, 27.44], [-0.44, -0.71, 27.44], [-9.75, -2.67, 25.55], [-7.07, -2.68, 25.55], [-7.49, -0.7, 23.6], [-10.16, -0.74, 23.61], [-9.65, -2.67, 21.56], [-6.92, -2.64, 21.7], [-7.46, -0.73, 19.8], [-0.3, -0.53, 19.51], [-7.58, -8.55, 31.23], [-10.48, -8.55, 31.38], [-4.91, -0.72, 29.39], [-2.2, -0.72, 29.37], [-7.56, -8.56, 27.44], [-10.24, -8.55, 27.44], [-4.85, -0.71, 25.55], [-2.17, -0.72, 25.55], [-7.49, -8.58, 23.61], [-10.17, -8.54, 23.58], [-4.77, -0.77, 21.75], [-2.07, -0.73, 21.72], [-7.39, -8.56, 19.83], [-9.96, -9.2, 19.4], [-12.48, -6.6, 31.23], [-5.58, -6.6, 31.38], [-4.91, -8.55, 29.39], [-12.0, -8.55, 29.37], [-12.46, -6.6, 27.44], [-5.34, -6.59, 27.44], [-4.85, -8.55, 25.55], [-11.97, -8.56, 25.55], [-12.38, -6.6, 23.61], [-5.3, -6.6, 23.66], [-4.75, -8.57, 21.74], [-11.88, -8.55, 21.68], [-12.38, -6.48, 19.84], [-5.32, -6.5, 20.02], [-7.58, -4.64, 31.23], [-10.48, -4.64, 31.38], [-9.81, -6.59, 29.39], [-7.1, -6.59, 29.37], [-7.56, -4.64, 27.44], [-10.24, -4.63, 27.44], [-9.75, -6.59, 25.55], [-7.07, -6.6, 25.55], [-7.49, -4.6, 23.62], [-10.15, -4.65, 23.59], [-9.71, -6.67, 21.54], [-7.06, -6.57, 21.76], [-7.38, -4.5, 19.77], [-10.05, -4.77, 19.5]], "largest_force_eV_per_A": 0.06}, "notes_on_the_results": {"warnings": ["The interface has rearranged, moving an atom of Ge in ScGe by 1.9 Å. The work includes that, and another search could end elsewhere."]}, "run_times": ["structure search with the learned potential PET-MAD and D3 (150 atoms): 382 s on 16 vCPUs (AMD EPYC).", "r²SCAN+rVV10 relaxation of a slab in our DFT code, 5 runs (70 to 150 atoms): 60 to 708 s each on 16 vCPUs (AMD EPYC, Intel Xeon).", "r²SCAN+rVV10 single point of a slab in our DFT code, 2 runs (150 atoms): 306 to 627 s each on 60 vCPUs (AMD EPYC, Intel Xeon).", "r²SCAN+rVV10 single point of a slab in our DFT code, 3 runs (70 to 80 atoms): 28 to 128 s each on 16 vCPUs (AMD EPYC)."]}